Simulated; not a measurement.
{"formula": "PrRh4B4", "space_group": "P4_2/nmc", "property": "orbital make-up of the electronic states", "method": {"name": "r²SCAN, with Löwdin's projections of the states", "program": "our DFT code", "known_error": "In our tests on 61 crystals, our DFT code and VASP agreed within 0.05 eV on a centre and 1 point on a share nine times in ten, but another choice of orbitals often changes a share by 10 to 60% of itself, and typically moves a centre by 0.1 eV, or by 0.3 for an early metal's d and 0.7 for a metal's p."}, "notes": ["Our DFT code projects the states on free atoms' orbitals, made orthogonal by Löwdin's method, and our own script averages over energy, so counts and shares are approximate.", "A shell's centre is the mean energy of the middle 80% of its filled states, over all its element's atoms, and its marks are the means around their 10% and 90% points. Its count includes its share of the bonds, so a formally empty shell has one too.", "Energies are from the Fermi level, and states are counted down to −12 eV, or −17 for Pr 5d and B 2p. A shell may have gaps between its marks, so its centre is a mean and needn't be a level. Weight in a distant band can pull a mark far out, and the centre too.", "Densities of states are of both spins, and are converged to about 5%, except beside narrow peaks and in dips. Those at the Fermi level are averaged over about 0.1 eV, so beside a steep edge they take in its tail.", "The rest of the states lies in shells that aren't named, such as most elements' outer s, or in no orbital, as between the atoms. Most metals' empty p shells aren't projected on, so their neighbours' counts and shares take in part of that weight.", "The d shell of Pr is wide enough to take in part of the neighbours' states, so its weight in the filled states and at the Fermi level can be too high.", "The remaining notes are on the crystal's structure and ground state.", "A real form can lie above another if it is made at high pressure or temperature. DFT can also misrank two forms, as r²SCAN puts rutile above anatase, and hcp Co above bcc.", "Pr is calculated as trivalent, with its 4f electrons held in the core, so their moment and levels are left out. Its PAW file is pslibrary's, regenerated with an added f projector that was set by agreement with VASP."], "caution": "The crystal's structure or ground state is in some doubt; see the notes after the results.", "structure": {"origin_choice": 2, "cell": {"a": 5.353, "c": 7.524}, "sites": [["Pr", "2a", 0.75, 0.25, 0.75], ["Rh", "8g", 0.25, 0.502, 0.6077], ["B", "8g", 0.25, 0.0808, 0.9035]], "relaxed_in": "r²SCAN", "starting_structure": "a calculated one from the Materials Project"}, "values": {"filled_shells": {"Pr 5d": {"electrons_per_atom": 2.1, "centre_eV": -3.54, "lower_mark_eV": -8.5, "upper_mark_eV": -0.6}, "Rh 4d": {"electrons_per_atom": 8.1, "centre_eV": -3.43, "lower_mark_eV": -6.3, "upper_mark_eV": -1.2}, "B 2p": {"electrons_per_atom": 2.4, "centre_eV": -4.52, "lower_mark_eV": -7.7, "upper_mark_eV": -1.2}}, "states_at_the_fermi_level_per_eV_per_atom": 0.52, "mean_states_per_eV_per_atom_in_ranges_from_the_fermi_level": {"−1.5 to 0 eV": 0.45, "−0.3 to 0 eV": 0.5, "0 to 0.3 eV": 0.39, "0 to 1.5 eV": 0.41}, "shares_at_the_fermi_level_percent": {"Rh 4d": 52, "B 2p": 27, "Pr 5d": 12, "the rest": 9}, "states_at_the_fermi_level_per_eV_per_atom_of_its_element": {"Pr 5d": 0.55, "Rh 4d": 0.6, "B 2p": 0.31}}, "ground_state": {"method": "r²SCAN", "program": "our DFT code", "energy_above_hull_meV_per_atom": 60, "magnetic_order_without_4f_moments": "none"}, "notes_on_the_results": {"notes": ["Within 1.5 eV of the Fermi level the density of states, per eV and atom and averaged over about 0.1 eV, is highest (1.06) at the lower end of that range. Within 1.5 eV of the Fermi level it is lowest (0.15) at −0.80 eV.", "The remaining notes are on the crystal's structure and ground state.", "Another structure of this formula, one built by analogy with a form of PrIr₄B₄, in space group P4_2/n, lies 60 meV per atom below the crystal."]}, "run_times": {"this_property": ["Our DFT code, r²SCAN single point with density of states (18 atoms, 245 k-points, 1,296-point k-mesh for the density of states): 19 s on 16 vCPUs (AMD EPYC)."]}}